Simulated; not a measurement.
{"formula": "BaMoO4", "space_group": "I4_1/a", "property": "orbital make-up of the electronic states", "method": {"name": "r²SCAN, with Löwdin's projections of the states", "program": "our DFT code", "known_error": "In our tests on 61 crystals, our DFT code and VASP agreed within 0.05 eV on a centre and 1 point on a share nine times in ten, but another choice of orbitals often changes a share by 10 to 60% of itself, and typically moves a centre by 0.1 eV, or by 0.3 for an early metal's d and 0.7 for a metal's p."}, "notes": ["Our DFT code projects the states on free atoms' orbitals, made orthogonal by Löwdin's method, and our own script averages over energy, so counts and shares are approximate.", "A shell's centre is the mean energy of the middle 80% of its filled states, over all its element's atoms, and its marks are the means around their 10% and 90% points. Its count includes its share of the bonds, so a formally empty shell has one too.", "What a shell has below the lowest energy that is counted, as in the 2s bands of N, O and F, is left out, so its count can be short.", "Energies are from the valence-band top, and states are counted down to −12 eV, or −17 for Ba 5p. A shell may have gaps between its marks, so its centre is a mean and needn't be a level. Weight in a distant band can pull a mark far out, and the centre too.", "The shares of the highest filled and the lowest empty state are means over any states that are degenerate with them. Those within 0.3 eV can differ, since a flatter band nearby can outweigh that state.", "The rest of the states lies in shells that aren't named, such as most elements' outer s, or in no orbital, as between the atoms. Most metals' empty p shells aren't projected on, so their neighbours' counts and shares take in part of that weight.", "The empty d shell of Ba is projected on for the shares, and not for the counts.", "The d shell of Ba is wide enough to take in part of the neighbours' states, so its weight in the filled states can be too high.", "These states are calculated without spin–orbit coupling, which would split Ba 5p.", "The remaining notes are on the crystal's structure and ground state.", "In a wide-gap oxide of Ti, V, Nb, Ta, Mo or W, the gap in r²SCAN is typically 0 to 15% below the measured edge of absorption, by our tests."], "caution": "The crystal's structure or ground state is in some doubt; see the notes after the results.", "structure": {"origin_choice": 2, "cell": {"a": 5.615, "c": 12.761}, "sites": [["Ba", "4a", 0, 0.25, 0.125], ["Mo", "4b", 0, 0.25, 0.625], ["O", "16f", 0.1209, 0.0177, 0.7025]], "relaxed_in": "r²SCAN", "starting_structure": "a measured one from the Crystallography Open Database"}, "values": {"filled_shells": {"Ba 5p": {"electrons_per_atom": 5.9, "centre_eV": -9.64, "lower_mark_eV": -9.8, "upper_mark_eV": -8.7}, "Mo 4d": {"electrons_per_atom": 3.4, "centre_eV": -3.28, "lower_mark_eV": -3.7, "upper_mark_eV": -2.9}, "O 2p": {"electrons_per_atom": 4.9, "centre_eV": -1.6, "lower_mark_eV": -3.5, "upper_mark_eV": -0.2}}, "shares_within_0.3_eV_of_the_valence_band_top_percent": {"O 2p": 97, "Ba 5d": 1, "the rest": 2}, "shares_within_0.3_eV_of_the_conduction_band_bottom_percent": {"Mo 4d": 56, "O 2p": 31, "Ba 5d": 8, "the rest": 5}, "shares_of_the_highest_filled_state_percent": {"O 2p": 98, "the rest": 2}, "shares_of_the_lowest_empty_state_percent": {"Mo 4d": 57, "O 2p": 25, "Ba 5d": 9, "the rest": 9}}, "ground_state": {"method": "r²SCAN", "program": "our DFT code", "energy_above_hull_meV_per_atom": 0, "magnetic_order": "none"}, "notes_on_the_results": {"notes": ["The highest energy at which Ba 5p holds most of the states is −9.47 eV, and the next band begins 5.50 eV above that.", "The remaining notes are on the crystal's structure and ground state.", "Learned potentials relaxed some other structures of this formula and put them higher, and DFT didn't calculate them, so one may still be lower."]}, "run_times": {"this_property": ["Our DFT code, r²SCAN single point with density of states, 2 runs (12 atoms, 5×5×5 k-mesh, 11×11×11 k-mesh for the density of states): 11 s each on 16 vCPUs (AMD EPYC).", "Of these, the runs added for the analysis of the shells used 2.9 vCPU-minutes.", "Of these, the runs added for the analysis of the band edges used 2.9 vCPU-minutes."]}}